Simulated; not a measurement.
{"formula": "ZnSeO3", "space_group": "Pnma", "property": "point defect", "of": {"defect": "Cu on Zn's site"}, "method": {"name": "r²SCAN supercell at one k-point, searched from several starting structures in PBEsol, corrected for its size, and set against HSE06's band edges", "program": "VASP 6.6.1, with our DFT code for the band edges and the permittivity, and pydefect 0.10.1 for the correction", "known_error": "Twenty-nine levels of Ti to Cu, nearly all in tetrahedral semiconductors, were 0.2 eV from measured ones on average, but both in gaps of over 3.5 eV were 0.8 too high; formation energies were 0.5 eV off for Schottky and Frenkel pairs, nearly all in halides, and a like calculation of neutral oxygen vacancies was 0.8 eV off."}, "notes": ["Charges from +1 to −3 were calculated, in a supercell of 80 atoms whose images lie 10.1 Å apart. There, at one mean-value k-point, away from Γ, VASP relaxed 17 defect structures with PBEsol, and then, with r²SCAN, the best at each charge that the defect held. A relaxation stops, often at its first step in the second functional, once it is predicted to gain under 4 meV more in the first or 8 meV in the second, and that gain is counted. One that runs out of steps may have up to 50 meV left. The size correction (after Kumagai and Oba) uses a static permittivity of 10 to 21 by axis.", "Where Cu has a partly filled d or f shell, its levels are less sure, since r²SCAN misplaces such a shell.", "Each charge's spin was chosen at a k-point that splits degenerate levels, and in PBEsol unless another came close there, so a higher one may be the true one. Only the nearest neighbours are listed, so longer bonds may be left out. HSE06 often makes so wide a gap too narrow, by a few tenths of an eV or, in the widest, by over 2 eV, so levels may lie further from one edge or both than is given, and one just inside the true gap may be missed. The edges' error also passes into the formation energies of charged states, and of those with a shallow or localised carrier.", "The remaining notes are on the crystal's structure and ground state.", "A real form can lie above another if it is made at high pressure or temperature. DFT can also misrank two forms, as r²SCAN puts rutile above anatase, and hcp Co above bcc.", "The gap in r²SCAN is typically 20 to 30% too narrow, by our tests."], "caution": "Some of these results are doubtful; see the notes after them.", "values": {"host_band_gap_eV": 5.18, "stable_charges": [1, 0, -1], "transition_levels": [{"charges": "+1/0", "above_valence_band_eV": 0.71, "below_conduction_band_eV": 4.47}, {"charges": "0/-1", "above_valence_band_eV": 2.71, "below_conduction_band_eV": 2.47}], "formation_energy_with_fermi_level_at_valence_band_top_eV": {"+1": -0.45, "0": 0.26, "-1": 2.96}, "formation_energy_with_fermi_level_in_mid_gap_eV": 0.26, "growth_for_these_energies": {"favours_the_defect": "most", "chemical_potentials_from_elements_at_0_K_eV": {"Cu": -0.38, "Zn": -2.17}, "in_equilibrium_with": ["solid Zn₂Se₃O₈ (structure by analogy)", "solid Cu₂O(SeO₃) from the Materials Project"]}, "unpaired_electrons": {"+1": 2, "0": 1, "-1": 0}, "capture_of_a_carrier": {"charge_before": -1, "captures": "hole", "zero_phonon_line_eV": 2.7, "relaxation_energy_eV": 0.72, "mean_phonon_energy_meV": 55, "huang_rhys_factor": 13.2, "classical_barrier_to_nonradiative_capture_eV": 1.35, "emission_peak_if_radiative_eV": 1.98, "emission_width_at_300_K_eV": 0.53}}, "structure": {"cell": {"a": 5.929, "b": 7.661, "c": 5.046}, "sites": [["Zn", "4a", 0, 0, 0], ["Se", "4c", 0.0271, 0.25, 0.484], ["O", "4c", 0.0743, 0.25, 0.8203], ["O", "8d", 0.1878, 0.0777, 0.3679]], "relaxed_in": "r²SCAN", "starting_structure": "a calculated one from the Materials Project"}, "ground_state": {"method": "r²SCAN", "program": "our DFT code", "energy_above_hull_meV_per_atom": 44, "magnetic_order": "none"}, "notes_on_the_results": {"notes": ["Aligned by the mean electrostatic potential, HSE06's valence-band top lies 0.59 eV below r²SCAN's, and its conduction-band bottom 0.41 eV above r²SCAN's, whose gap is 4.18 eV with the supercell's settings. Unless it is said below, a deep level stays put while those edges move, so its depth changes by that edge's shift.", "At a charge of −1, it has 6 O at 2.11 to 2.43 Å, where Zn had 6 O at 2.06 to 2.25 Å. At a charge of 0, with one unpaired electron and 69% of the atoms' spin on one Cu, it has 6 O at 1.97 to 2.38 Å, where Zn had 6 O at 2.06 to 2.25 Å. At a charge of +1, with two unpaired electrons and 46% of the atoms' spin on one Cu, it has 6 O at 1.99 to 2.15 Å, where Zn had 6 O at 2.06 to 2.25 Å.", "At a charge of −1 the defect can capture a hole from the valence-band top, which frees 2.70 eV. The atoms then move, by 2.4 amu^½ Å in mass-weighted distance, and give 0.72 eV to phonons, so the emission peaks at 1.98 eV. Of that relaxation, 0.34 eV is the correction for the cell's size, mostly for the ions' polarisation beyond it. The motion and its forces are only those within the cell. By the forces that set off that motion, the phonons' mean energy is 55 meV, and so the Huang–Rhys factor is 13. That makes the band 0.47 eV wide at half its height in the cold, and 0.53 eV at 300 K. The two states' parabolas cross 1.4 eV up, which is the classical barrier to capture without light. Any error in HSE06's gap passes into these energies. Stiff modes rule the phonons' mean energy, so the Huang–Rhys factor is a lower bound. This isn't the light of a transition within Cu's own d or f shells, which wasn't calculated. The hole is taken from its band's edge, though by this method it first traps itself in this crystal, by 0.47 eV, which would lower the zero-phonon line by as much. In our tests in GaN, this method's emission peaks were 0.15 to 0.9 eV too low.", "O₂ is taken as no richer than at 1000 K and 1 bar, and all else is at 0 K. With the Fermi level less than 0.45 eV above the valence-band top, or less than 2.21 eV below the conduction-band bottom, its energy is below zero, so it would form until it had pushed the Fermi level back.", "The remaining notes are on the crystal's structure and ground state.", "The crystal lies 44 meV per atom above another structure of this formula, a measured one (COD 9017370) in space group Pbca."]}, "run_times": {"this_property": ["Our DFT code, r²SCAN single point (20 atoms, 54 k-points): 9 s on 4 vCPUs (Intel Xeon 6975P-C).", "Our DFT code, HSE06 single point with band energies (20 atoms, 24 k-points, bands at 3 k-points): 77 s on 16 vCPUs (Intel Xeon).", "Our DFT code, r²SCAN single point with band energies (20 atoms, 96 k-points, bands at 4 k-points): 12 s on 4 vCPUs (Intel Xeon).", "Our DFT code, r²SCAN DFPT Γ-point phonons, permittivity and Born charges with their ground state (20 atoms, 54 k-points, further k-points of its own for the field's response): 56 s on 16 vCPUs (AMD EPYC).", "pydefect, finite-size charge corrections, 17 runs: 2 to 3 s each on 4 vCPUs (AMD EPYC), summing to 37 s.", "Its runs, timed or not, include those on the perfect crystal, and any on an element, but not those behind its hull of competing phases."]}}